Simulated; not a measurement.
{"material": "amorphous Al₇₇B₁₅Na₈ oxide", "family": "silicate glasses and oxynitrides", "design": {"base": "Al", "second": "B", "second_percent": 15, "third": "Na", "third_percent": 8, "fourth": null, "fourth_percent": 0, "nitrogen": 0}, "nominal_atomic_percent": {"Al": 31.82, "B": 6.2, "Na": 3.31, "O": 58.68}, "method": "One cell of this glass, which learned potentials quenched from the melt and DFT then relaxed. One cell's values scatter about the glass's. Springs kept the hot anions from pairing. So fast a quench leaves more disorder than a real glass has, and the composition may really crystallise or unmix. VASP then calculated the cells in r²SCAN+rVV10 at one k-point, without spin. A cell counts as relaxed if no force is over 0.15 eV/Å. A learned potential proposes how the ions follow a strain or a field, and directions in which it slides are pinned. That can leave one cell's modulus a fifth too high. The moduli are Voigt's averages, an upper bound. Neighbours are counted within 1.32 times the cation's usual distance to its three nearest anions, and their means are over the cations. The mean bond length averages each kind of bond's median. The formation energy is from the elements' crystals and molecules, whose runs had their own cutoff and k-meshes, with no correction. The electrons' responses are plain r²SCAN's. The spectrum is of independent electrons on a finer mesh, with the empty bands raised by HSE06's shift. Tauc's line is fitted where α is 30,000 to 200,000 per cm, and no gap is given where it ends well below the cells' lowest transitions. The index is at 633 nm, from ε∞ in a finite field, with that spectrum's dispersion.", "check_against_measurements": {"summary": "Against measurements on dense films and bulk glasses of oxides and oxynitrides, this method's mean error, and its root-mean-square error in a change, were: density 1% low and 5% (45 cases); Young's modulus 18% low and 21% (29 cases); index 1% high and 3% (34 cases); dielectric constant κ 3% low and 37% (76 cases); Tauc gap 13% low and 23% (31 cases, and 1 with no value). Over amorphous materials of all sorts, they were 1% high and 2% for 50 bond lengths, and 1% high and 13% for 53 coordination numbers. No formation energy or thermal conductivity was compared.", "properties": {"density": {"bar": "met", "least_change_taken_as_resolved": "12%"}, "Young's modulus": {"bar": "missed, with an error in a change of 21% (23% among films), against a bar of 11% and 64% for predicting no change", "least_change_taken_as_resolved": "26%"}, "refractive index": {"bar": "missed, with an error in a change of 4.1% among films, against a bar of 3.5% and 19% for predicting no change", "least_change_taken_as_resolved": "7%"}, "dielectric constant κ": {"bar": "missed, with an error in a change of 37% (45% among films), against a bar of 15% and 90% for predicting no change", "least_change_taken_as_resolved": "57%"}, "Tauc gap": {"bar": "missed, with an error in a change of 23%, against a bar of 9% and 39% for predicting no change", "least_change_taken_as_resolved": "26%"}, "mean bond length": {"bar": "missed, with an error in a change of 2.7% among films, against a bar of 2% and 22% for predicting no change", "least_change_taken_as_resolved": "4%"}, "mean coordination number": {"bar": "missed, with an error in a change of 13% (15% among films), against a bar of 10% and 69% for predicting no change", "least_change_taken_as_resolved": "17%"}}}, "atoms_in_the_cell": {"Al": 31, "B": 6, "Na": 3, "O": 57}, "density_g_per_cm3": 2.876, "youngs_modulus_gpa": 126.206, "mean_coordination": 4.55, "mean_bond_length_angstrom": 1.825, "formation_energy_ev_per_atom": -3.075, "bulk_modulus_gpa": 92.15, "shear_modulus_gpa": 49.619, "failures": [], "structure_from_the_learned_potential": {"cubic_cell_side_angstrom": 10.296, "positions_angstrom": {"Al": [[4.932, 7.225, 2.815], [5.485, 1.826, 3.145], [3.591, 9.976, 2.093], [2.47, 0.164, 9.344], [9.493, 8.344, 6.109], [3.755, 6.739, 5.38], [7.547, 2.173, 1.105], [6.917, 4.685, 3.309], [0.66, 2.725, 8.889], [8.37, 4.862, 8.846], [9.488, 0.415, 9.293], [7.53, 9.985, 6.814], [6.867, 7.547, 8.243], [1.849, 8.081, 6.71], [5.444, 1.317, 6.143], [4.146, 9.398, 7.19], [8.054, 10.189, 3.16], [4.973, 1.289, 0.22], [9.905, 1.118, 5.254], [8.448, 2.564, 6.964], [5.92, 6.082, 0.626], [1.081, 9.807, 4.054], [7.121, 6.83, 5.53], [9.814, 6.671, 3.516], [6.13, 4.592, 6.627], [0.963, 5.031, 0.249], [5.48, 9.308, 4.626], [2.523, 1.852, 6.126], [7.564, 9.491, 0.066], [4.928, 8.578, 10.144], [3.329, 3.224, 8.798]], "B": [[5.668, 4.01, 9.8], [4.203, 3.796, 5.468], [2.142, 6.086, 2.913], [9.352, 8.592, 1.376], [9.109, 4.406, 2.1], [10.101, 6.972, 8.655]], "Na": [[1.158, 4.675, 5.729], [1.673, 7.958, 0.815], [3.559, 3.943, 2.019]], "O": [[1.095, 5.98, 3.778], [5.043, 8.395, 8.401], [8.758, 6.57, 8.643], [9.511, 1.847, 8.171], [1.38, 0.907, 5.206], [10.092, 7.834, 2.208], [7.977, 9.797, 8.619], [2.093, 5.799, 1.588], [4.288, 1.333, 1.878], [5.874, 10.086, 0.188], [0.174, 7.783, 7.566], [3.539, 8.55, 5.747], [8.756, 5.373, 3.011], [3.051, 3.196, 5.084], [5.56, 7.407, 4.696], [5.281, 3.078, 5.989], [1.987, 2.789, 7.567], [3.353, 9.532, 0.322], [6.901, 4.911, 9.842], [0.707, 6.539, 9.574], [2.013, 3.727, 9.873], [9.256, 10.13, 6.285], [2.478, 9.304, 7.995], [7.047, 1.229, 2.536], [5.029, 0.834, 4.476], [9.642, 9.0, 0.105], [10.256, 4.267, 1.487], [5.574, 3.521, 3.239], [9.473, 2.728, 5.57], [9.73, 0.275, 3.669], [7.979, 3.621, 1.959], [8.075, 9.031, 1.801], [4.602, 7.293, 0.998], [7.243, 9.554, 4.505], [5.737, 9.782, 6.447], [3.833, 0.94, 6.851], [7.671, 4.018, 7.473], [4.795, 9.015, 2.947], [6.76, 7.69, 10.053], [3.644, 1.547, 9.418], [2.38, 6.45, 6.462], [7.718, 8.163, 6.752], [3.391, 6.495, 3.513], [6.143, 2.598, 0.062], [8.46, 0.958, 0.335], [0.813, 8.558, 5.264], [4.816, 4.663, 0.397], [7.141, 1.442, 6.678], [9.92, 4.154, 9.244], [2.049, 9.66, 2.696], [4.459, 5.108, 5.678], [8.87, 7.159, 4.909], [7.017, 5.091, 5.043], [4.997, 3.814, 8.499], [0.93, 0.947, 9.581], [6.333, 6.254, 7.185], [6.263, 6.083, 2.386]]}}, "structure_relaxed_by_dft": {"cubic_cell_side_angstrom": 10.281, "positions_angstrom": {"Al": [[4.926, 7.209, 2.818], [5.47, 1.826, 3.141], [3.588, 9.96, 2.089], [2.477, 0.175, 9.322], [9.471, 8.332, 6.1], [3.744, 6.725, 5.374], [7.542, 2.173, 1.1], [6.905, 4.678, 3.324], [0.669, 2.728, 8.865], [8.364, 4.86, 8.845], [9.486, 0.414, 9.275], [7.516, 9.966, 6.8], [6.872, 7.544, 8.244], [1.839, 8.072, 6.701], [5.432, 1.311, 6.134], [4.139, 9.381, 7.178], [8.038, 10.173, 3.15], [4.964, 1.288, 0.22], [9.886, 1.119, 5.234], [8.427, 2.564, 6.958], [5.9, 6.069, 0.629], [1.076, 9.789, 4.042], [7.104, 6.802, 5.541], [9.802, 6.661, 3.522], [6.091, 4.574, 6.672], [0.971, 5.025, 0.242], [5.476, 9.29, 4.618], [2.519, 1.853, 6.105], [7.556, 9.49, 0.067], [4.929, 8.564, 10.135], [3.336, 3.237, 8.777]], "B": [[5.673, 4.006, 9.783], [4.2, 3.789, 5.434], [2.143, 6.072, 2.906], [9.357, 8.579, 1.363], [9.099, 4.401, 2.106], [10.085, 6.976, 8.653]], "Na": [[1.154, 4.664, 5.716], [1.686, 7.943, 0.8], [3.529, 3.9, 2.013]], "O": [[1.094, 5.958, 3.771], [5.042, 8.399, 8.392], [8.737, 6.575, 8.653], [9.501, 1.847, 8.154], [1.374, 0.903, 5.193], [10.082, 7.81, 2.202], [7.966, 9.775, 8.607], [2.1, 5.784, 1.579], [4.275, 1.334, 1.874], [5.869, 10.076, 0.199], [0.166, 7.781, 7.557], [3.527, 8.536, 5.735], [8.739, 5.369, 3.015], [3.046, 3.184, 5.045], [5.549, 7.393, 4.697], [5.271, 3.067, 5.974], [1.993, 2.798, 7.542], [3.363, 9.536, 0.314], [6.904, 4.905, 9.85], [0.708, 6.541, 9.569], [2.019, 3.719, 9.857], [9.24, 10.117, 6.27], [2.468, 9.288, 7.981], [7.026, 1.223, 2.522], [5.018, 0.827, 4.467], [9.657, 8.995, 0.093], [10.241, 4.266, 1.478], [5.554, 3.522, 3.238], [9.43, 2.724, 5.548], [9.713, 0.27, 3.652], [7.972, 3.601, 1.979], [8.076, 9.028, 1.785], [4.583, 7.281, 0.999], [7.235, 9.536, 4.498], [5.727, 9.764, 6.428], [3.821, 0.931, 6.838], [7.658, 4.013, 7.483], [4.794, 9.0, 2.938], [6.745, 7.68, 10.052], [3.648, 1.561, 9.398], [2.37, 6.44, 6.462], [7.706, 8.148, 6.743], [3.387, 6.484, 3.513], [6.139, 2.593, 0.054], [8.459, 0.962, 0.329], [0.805, 8.541, 5.252], [4.797, 4.647, 0.386], [7.119, 1.438, 6.688], [9.92, 4.159, 9.216], [2.047, 9.636, 2.686], [4.443, 5.1, 5.683], [8.853, 7.134, 4.915], [7.0, 5.07, 5.059], [5.012, 3.834, 8.456], [0.939, 0.955, 9.559], [6.318, 6.247, 7.198], [6.252, 6.069, 2.386]]}}, "run_times": ["melt and quench on the learned potential PET-MAD-S 1.6 (with VASP's single points, to correct its pressure), 6 runs (97 to 101 atoms): 4,922 to 10,491 s each on 4 vCPUs (AMD EPYC).", "r²SCAN+rVV10 relaxation in VASP, 6 runs (97 to 101 atoms): 291 to 474 s each on 16 vCPUs (AMD EPYC).", "r²SCAN response to a field in VASP, 4 runs (97 to 101 atoms): 482 to 1,374 s each on 16 vCPUs (AMD EPYC, Intel Xeon).", "r²SCAN+rVV10 force constants in VASP, 4 runs (97 to 101 atoms): 726 to 848 s each on 16 vCPUs (AMD EPYC, Intel Xeon).", "r²SCAN+rVV10 elastic constants in VASP, 6 runs (97 to 101 atoms): 511 to 1,483 s each on 16 vCPUs (AMD EPYC, Intel Xeon).", "HSE06 levels in VASP, 4 runs (97 to 101 atoms): 45 to 123 s each on 16 vCPUs (AMD EPYC, Intel Xeon).", "r²SCAN optical spectrum in VASP, 4 runs (97 to 101 atoms): 295 to 608 s each on 16 vCPUs (AMD EPYC, Intel Xeon)."]}